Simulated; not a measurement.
{"formula": "C21H14O2Se", "space_group": "P1", "property": "electric field gradients and quadrupole couplings", "method": {"name": "r²SCAN+rVV10", "program": "dft", "known_error": "In our tests on 74 crystals, 83 quadrupole couplings of various elements lay typically 10% from the measured ones, and within 25% four times in five, though small ones can be far off."}, "notes": ["The gradients are for atoms at rest. Vzz is the tensor's principal value of largest size. A coupling is the size of eQVzz/h, for the isotope's tabulated quadrupole moment Q (Stone, IAEA, INDC(NDS)-0833, 2021). A site's number counts its element's sites in the structure's order.", "Our tests had no ²H. Where water or a CH₃, NH₃ or NH₄ group turns, a measured coupling is an average, and can be far smaller.", "The remaining notes are on the crystal's structure and ground state.", "In a crystal of molecules, the gap in r²SCAN+rVV10 was typically 35 to 45% narrower than by G₀W₀ in our tests."], "caution": "Some of these results are doubtful; see the notes after them.", "structure": {"cell": {"a": 5.898, "b": 8.062, "c": 8.424, "alpha": 91.93, "beta": 102.63, "gamma": 95.43}, "sites": [["C", "1a", 0, 0, 0], ["C", "1a", 0.0289, 0.7687, 0.5724], ["C", "1a", 0.0262, 0.5752, 0.3469], ["C", "1a", 0.076, 0.8432, 0.011], ["C", "1a", 0.145, 0.1363, 0.0859], ["C", "1a", 0.2333, 0.712, 0.6575], ["C", "1a", 0.2311, 0.5196, 0.4327], ["C", "1a", 0.2946, 0.8211, 0.1087], ["C", "1a", 0.3383, 0.5904, 0.5867], ["C", "1a", 0.3604, 0.1156, 0.1833], ["C", "1a", 0.373, 0.6563, 0.1135], ["C", "1a", 0.4398, 0.957, 0.199], ["C", "1a", 0.4438, 0.1475, 0.7394], ["C", "1a", 0.5315, 0.0937, 0.6081], ["C", "1a", 0.5627, 0.2785, 0.8459], ["C", "1a", 0.6591, 0.9263, 0.3039], ["C", "1a", 0.7199, 0.7675, 0.3145], ["C", "1a", 0.7405, 0.1726, 0.5832], ["C", "1a", 0.7723, 0.3555, 0.8206], ["C", "1a", 0.8622, 0.3037, 0.6901], ["C", "1a", 0.9273, 0.7045, 0.4135], ["H", "1a", 0.0898, 0.2604, 0.0748], ["H", "1a", 0.3117, 0.7635, 0.7796], ["H", "1a", 0.3084, 0.4216, 0.3786], ["H", "1a", 0.28, 0.0866, 0.7577], ["H", "1a", 0.4719, 0.2225, 0.2477], ["H", "1a", 0.4995, 0.5479, 0.6524], ["H", "1a", 0.4361, -0.0084, 0.5264], ["H", "1a", 0.4913, 0.3221, 0.9458], ["H", "1a", 0.8704, 0.4561, 0.9033], ["H", "1a", 0.8311, 0.0187, 0.9248], ["H", "1a", 0.9469, 0.862, 0.629], ["H", "1a", 0.945, 0.5209, 0.2262], ["H", "1a", 0.9709, 0.7353, 0.9436], ["H", "1a", 1.0262, 0.3648, 0.6727], ["O", "1a", 0.2724, 0.5316, 0.0353], ["O", "1a", 0.5832, 0.6395, 0.2177], ["Se", "1a", 0.8759, 0.1117, 0.4047]], "relaxed_in": "r²SCAN+rVV10", "starting_structure": "a measured one from the Crystallography Open Database"}, "values": {"sites": {"C1": {"Vzz_1e21_V_per_m2": 3.14, "asymmetry": 0.03}, "C2": {"Vzz_1e21_V_per_m2": 2.99, "asymmetry": 0.21}, "C3": {"Vzz_1e21_V_per_m2": 3.02, "asymmetry": 0.17}, "C4": {"Vzz_1e21_V_per_m2": 3.23, "asymmetry": 0.23}, "C5": {"Vzz_1e21_V_per_m2": 3.78, "asymmetry": 0.06}, "C6": {"Vzz_1e21_V_per_m2": 2.94, "asymmetry": 0.11}, "C7": {"Vzz_1e21_V_per_m2": 2.96, "asymmetry": 0.13}, "C8": {"Vzz_1e21_V_per_m2": 1.67, "asymmetry": 0.71}, "C9": {"Vzz_1e21_V_per_m2": 3.35, "asymmetry": 0.02}, "C10": {"Vzz_1e21_V_per_m2": 2.86, "asymmetry": 0.25}, "C11": {"Vzz_1e21_V_per_m2": -3.79, "asymmetry": 0.4}, "C12": {"Vzz_1e21_V_per_m2": 3.04, "asymmetry": 0.34}, "C13": {"Vzz_1e21_V_per_m2": 3.04, "asymmetry": 0.16}, "C14": {"Vzz_1e21_V_per_m2": 2.56, "asymmetry": 0.2}, "C15": {"Vzz_1e21_V_per_m2": 3.03, "asymmetry": 0.03}, "C16": {"Vzz_1e21_V_per_m2": -1.39, "asymmetry": 0.94}, "C17": {"Vzz_1e21_V_per_m2": -3.74, "asymmetry": 0.37}, "C18": {"Vzz_1e21_V_per_m2": -2.75, "asymmetry": 0.25}, "C19": {"Vzz_1e21_V_per_m2": 3.02, "asymmetry": 0.13}, "C20": {"Vzz_1e21_V_per_m2": 2.6, "asymmetry": 0.21}, "C21": {"Vzz_1e21_V_per_m2": 2.03, "asymmetry": 0.86}, "H1": {"Vzz_1e21_V_per_m2": 2.85, "asymmetry": 0.05, "isotope": "2H", "quadrupole_coupling_size_MHz": 0.197, "highest_NQR_line_MHz": 0.15}, "H2": {"Vzz_1e21_V_per_m2": 2.91, "asymmetry": 0.06, "isotope": "2H", "quadrupole_coupling_size_MHz": 0.201, "highest_NQR_line_MHz": 0.154}, "H3": {"Vzz_1e21_V_per_m2": 2.9, "asymmetry": 0.06, "isotope": "2H", "quadrupole_coupling_size_MHz": 0.201, "highest_NQR_line_MHz": 0.153}, "H4": {"Vzz_1e21_V_per_m2": 2.87, "asymmetry": 0.05, "isotope": "2H", "quadrupole_coupling_size_MHz": 0.199, "highest_NQR_line_MHz": 0.152}, "H5": {"Vzz_1e21_V_per_m2": 2.84, "asymmetry": 0.06, "isotope": "2H", "quadrupole_coupling_size_MHz": 0.196, "highest_NQR_line_MHz": 0.15}, "H6": {"Vzz_1e21_V_per_m2": 2.86, "asymmetry": 0.06, "isotope": "2H", "quadrupole_coupling_size_MHz": 0.198, "highest_NQR_line_MHz": 0.151}, "H7": {"Vzz_1e21_V_per_m2": 2.87, "asymmetry": 0.07, "isotope": "2H", "quadrupole_coupling_size_MHz": 0.198, "highest_NQR_line_MHz": 0.152}, "H8": {"Vzz_1e21_V_per_m2": 2.83, "asymmetry": 0.07, "isotope": "2H", "quadrupole_coupling_size_MHz": 0.196, "highest_NQR_line_MHz": 0.15}, "H9": {"Vzz_1e21_V_per_m2": 2.86, "asymmetry": 0.05, "isotope": "2H", "quadrupole_coupling_size_MHz": 0.198, "highest_NQR_line_MHz": 0.151}, "H10": {"Vzz_1e21_V_per_m2": 2.83, "asymmetry": 0.06, "isotope": "2H", "quadrupole_coupling_size_MHz": 0.196, "highest_NQR_line_MHz": 0.15}, "H11": {"Vzz_1e21_V_per_m2": 2.87, "asymmetry": 0.07, "isotope": "2H", "quadrupole_coupling_size_MHz": 0.198, "highest_NQR_line_MHz": 0.152}, "H12": {"Vzz_1e21_V_per_m2": 2.89, "asymmetry": 0.06, "isotope": "2H", "quadrupole_coupling_size_MHz": 0.2, "highest_NQR_line_MHz": 0.153}, "H13": {"Vzz_1e21_V_per_m2": 2.88, "asymmetry": 0.04, "isotope": "2H", "quadrupole_coupling_size_MHz": 0.199, "highest_NQR_line_MHz": 0.151}, "H14": {"Vzz_1e21_V_per_m2": 2.83, "asymmetry": 0.08, "isotope": "2H", "quadrupole_coupling_size_MHz": 0.196, "highest_NQR_line_MHz": 0.15}, "O1": {"Vzz_1e21_V_per_m2": -14.0, "asymmetry": 0.12, "Vzz_axis": "at 89° to its shortest bond (to C)", "isotope": "17O", "quadrupole_coupling_size_MHz": 8.67, "highest_NQR_line_MHz": 2.59}, "O2": {"Vzz_1e21_V_per_m2": 15.1, "asymmetry": 0.07, "Vzz_axis": "at 25° to its shortest bond (to C)", "isotope": "17O", "quadrupole_coupling_size_MHz": 9.37, "highest_NQR_line_MHz": 2.81}, "Se": {"Vzz_1e21_V_per_m2": -60.1, "asymmetry": 0.55}}}, "ground_state": {"method": "r²SCAN+rVV10", "program": "dft", "energy_above_hull_meV_per_atom": 212, "magnetic_order": "none"}, "notes_on_the_results": {"notes": ["By Löwdin's projections, O1's p orbital along the axis of Vzz holds 1.80 electrons, and the two across it 1.48 each on average; O2's p orbital along the axis of Vzz holds 1.27 electrons, and the two across it 1.69 each on average. These counts move charge from anions to cations, so they compare only between sites with like neighbours, and to about 0.03 electron. In our tests such counts followed large changes of a gradient, but not always those of about 10%.", "Where the asymmetry is near 1, Vzz's sign and axis say little.", "The remaining notes are on the crystal's structure and ground state.", "Its volume ends 7% smaller than in the measured structure from which it began. The calculation leaves out thermal and zero-point expansion."]}, "run_times": {"this_property": ["r²SCAN+rVV10 single point with electric field gradients (38 atoms, 112 k-points): 29 s on 16 vCPUs (AMD EPYC).", "r²SCAN+rVV10 single point (38 atoms, 112 k-points): 44 s on 16 vCPUs (AMD EPYC).", "Together these used 19 vCPU-minutes."]}}